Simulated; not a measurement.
{"formula": "CaSnS3", "space_group": "P2_1/c", "property": "electric field gradients and quadrupole couplings", "method": {"name": "r²SCAN+rVV10", "program": "dft", "known_error": "In our tests on 74 crystals, 83 quadrupole couplings of various elements lay typically 10% from the measured ones, and within 25% four times in five, though small ones can be far off."}, "notes": ["The gradients are for atoms at rest. Vzz is the tensor's principal value of largest size. A coupling is the size of eQVzz/h, for the isotope's tabulated quadrupole moment Q (Stone, IAEA, INDC(NDS)-0833, 2021). A site's number counts its element's sites in the structure's order.", "Spin–orbit coupling is left out, which can move the gradients at and beside Sn. In our tests it moved some heavy elements' by next to nothing, and Bi's in Bi₂Se₃ by over half.", "The remaining notes are on the crystal's structure and ground state.", "The gap in r²SCAN+rVV10 is typically 20 to 30% too narrow, by our tests."], "caution": "Some of these results are doubtful; see the notes after them.", "structure": {"cell": {"a": 7.243, "b": 9.998, "c": 7.241, "beta": 101.19}, "sites": [["Ca", "4e", 0.1019, 0.1062, 0.2632], ["Sn", "4e", 0.3596, 0.6926, 0.5101], ["S", "4e", 0.0933, 0.66, 0.9346], ["S", "4e", 0.2253, 0.0179, 0.937], ["S", "4e", 0.4303, 0.2189, 0.6861]], "relaxed_in": "r²SCAN+rVV10", "starting_structure": "a calculated one from the Alexandria database"}, "values": {"sites": {"Ca": {"Vzz_1e21_V_per_m2": -1.96, "asymmetry": 0.89, "isotope": "43Ca", "quadrupole_coupling_size_MHz": 1.94, "highest_NQR_line_MHz": 0.38}, "Sn": {"Vzz_1e21_V_per_m2": -8.55, "asymmetry": 0.88}, "S1": {"Vzz_1e21_V_per_m2": 13.2, "asymmetry": 0.02, "Vzz_axis": "towards a neighbouring Sn", "isotope": "33S", "quadrupole_coupling_size_MHz": 22.1, "highest_NQR_line_MHz": 11.1}, "S2": {"Vzz_1e21_V_per_m2": 15.6, "asymmetry": 0.09, "Vzz_axis": "towards a neighbouring Sn", "isotope": "33S", "quadrupole_coupling_size_MHz": 26.1, "highest_NQR_line_MHz": 13.1}, "S3": {"Vzz_1e21_V_per_m2": -14.3, "asymmetry": 0.43, "Vzz_axis": "at 90° to its shortest bond (to Sn)", "isotope": "33S", "quadrupole_coupling_size_MHz": 24.0, "highest_NQR_line_MHz": 12.4}}}, "ground_state": {"method": "r²SCAN+rVV10", "program": "dft", "energy_above_hull_meV_per_atom": 106, "magnetic_order": "none"}, "notes_on_the_results": {"notes": ["By Löwdin's projections, S1's p orbital along the axis of Vzz holds 1.36 electrons, and the two across it 1.74 each on average; S2's p orbital along the axis of Vzz holds 1.33 electrons, and the two across it 1.72 each on average; S3's p orbital along the axis of Vzz holds 1.81 electrons, and the two across it 1.42 each on average. These counts move charge from anions to cations, so they compare only between sites with like neighbours, and to about 0.03 electron. In our tests such counts followed large changes of a gradient, but not always those of about 10%.", "Where the asymmetry is near 1, Vzz's sign and axis say little.", "The remaining notes are on the crystal's structure and ground state.", "Another structure of this formula, one from the Materials Project in space group Pnma, lies 58 meV per atom below the crystal."]}, "run_times": {"this_property": ["r²SCAN+rVV10 single point with electric field gradients (20 atoms, 90 k-points): 12 s on 16 vCPUs (Intel Xeon).", "r²SCAN+rVV10 single point (20 atoms, 90 k-points): 23 s on 16 vCPUs (Intel Xeon).", "Together these used 9.3 vCPU-minutes."]}}